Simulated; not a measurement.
{"formula": "Ra(BF4)2", "space_group": "C2/m", "property": "relaxed structure and formation energy", "method": {"name": "r²SCAN", "program": "dft", "known_error": "On oxides and halides in our tests, it missed measured formation enthalpies by 0.07 eV per atom and volumes by 1% on average."}, "notes": ["A learned potential took the relaxation's first steps, and DFT finished it. No distortion of lower symmetry was looked for, except any that an order of spins or orbitals brings, so the crystal may be unstable against one.", "The values with spin–orbit coupling rest on a further run, with no atom moved. All the others leave it out.", "The hull is built from a list of measured and predicted phases of these elements, in the same method. Most of those were relaxed by a learned potential and then loosely by DFT, which in a few left the potential's cell as it was.", "A label such as F1 counts that element's sites, in the structure's order.", "The formation energy is relative to bcc Ra, α-rhombohedral B and F₂ molecules.", "Our list of phases has no other structure of this formula, so none was compared.", "Nearly all the compounds of Ra from which the hull is built are copies of like elements' compounds, so a missing competing phase is likelier than usual.", "Radium has no stable isotope, so this crystal is radioactive.", "The gap of a halide in r²SCAN is typically 25 to 35% too narrow, by our tests."], "structure": {"cell": {"a": 12.761, "b": 5.112, "c": 4.805, "beta": 111.36}, "sites": [["Ra", "2a", 0, 0, 0], ["B", "4i", 0.3484, 0, 0.2822], ["F", "4i", 0.2321, 0, 0.1483], ["F", "4i", 0.3975, 0, 0.0603], ["F", "8j", 0.1144, 0.2748, 0.5436]], "relaxed_in": "r²SCAN", "before_relaxation": {"source": "a guess, made by putting other elements into another crystal's structure, with its cell estimated from like compounds, by learned potentials and a fit to DFT's volumes", "space_group": "C2/m", "cell": {"a": 12.837, "b": 5.14, "c": 4.81, "beta": 111.4}, "sites": [["Ra", "2a", 0, 0, 0], ["B", "4i", 0.3463, 0, 0.2812], ["F", "4i", 0.2309, 0, 0.1501], ["F", "4i", 0.3944, 0, 0.0578], ["F", "8j", 0.1164, 0.2767, 0.5443]]}}, "values": {"formation_energy_eV_per_atom": -3.49, "energy_above_hull_meV_per_atom": 0, "cohesive_energy_eV_per_atom": 5.39, "band_gap_eV": 9.03, "gap_is_direct": false, "least_direct_gap_eV": 9.05, "density_g_per_cm3": 4.55, "volume_Å3_per_atom": 13.27, "magnetic_order": "none", "formation_energy_with_spin_orbit_eV_per_atom": -3.488, "band_gap_with_spin_orbit_eV": 9.04, "least_direct_gap_with_spin_orbit_eV": 9.06, "dimensions_of_bonding": 3, "is_polar": false, "nearest_neighbours_Å": {"B–F": 1.39, "Ra–F": 2.78}, "neighbours": {"Ra": "14 F (10 at 2.78 to 2.93 and 4 at 3.35 Å)", "B": "4 F (1 at 1.39, 2 at 1.40 and 1 at 1.42 Å)", "F1": "1 B at 1.39 Å and 1 Ra at 2.78 Å", "F2": "1 B at 1.42 Å and 2 Ra at 2.93 Å", "F3": "1 B at 1.40 Å and 2 Ra at 2.85 and 3.35 Å"}, "shortest_distances_of_other_pairs_Å": {"Ra–B": 3.75}, "lowest_mixture_of_other_formulas": [{"formula": "Ra(BF4)F", "space_group": "Amm2", "share_of_atoms": 0.636, "formation_energy_eV_per_atom": -3.609, "structure_is_by_analogy": true}, {"formula": "BF3", "space_group": "P2_1/c", "share_of_atoms": 0.364, "formation_energy_eV_per_atom": -2.998, "structure_is_from": "the Materials Project"}], "energy_above_that_mixture_meV_per_atom": -103}, "notes_on_the_results": {"notes": ["Through its 14 F, Ra shares faces with 2 Ra, edges with 2 Ra and 4 B, and corners with 6 B. Through its 4 F, B shares edges with 2 Ra, and corners with 3 Ra.", "The relaxed crystal is itself among the listed phases, one built by analogy with a form of BaB₂F₈.", "No moments survive from a start with parallel spins.", "The band gap is indirect, from the zone-boundary point k = (0, 0, 0.5) to Γ. The least direct gap lies at Γ. Here k is in the reciprocal axes of the conventional cell."]}, "run_times": {"relaxation_and_ground_state": ["The learned potential PET-MAD, first guess at the structure, which DFT may not use (11 atoms): 20 s on 4 vCPUs (Intel Xeon).", "r²SCAN single point, 3 runs (11 atoms): from 4 s (48 k-points) to 16 s (60 k-points, spin-polarised) on 4 vCPUs (AMD EPYC), summing to 33 s.", "r²SCAN relaxation (11 atoms, 60 k-points, 7 steps): 28 s on 4 vCPUs (AMD EPYC).", "r²SCAN single point with band energies, 2 runs (11 atoms, 60 k-points): 8 s (bands at 21 k-points) and 10 s (bands at 116 k-points) on 4 vCPUs (AMD EPYC).", "r²SCAN+SOC single point with band energies (11 atoms, 48 k-points, bands at 12 k-points): 24 s on 16 vCPUs (Intel Xeon).", "Together these used 13 vCPU-minutes."]}}